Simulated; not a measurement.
{"formula": "Ti5Co6Al", "space_group": "Immm", "property": "magnetocrystalline anisotropy and orbital moments", "method": {"name": "r²SCAN with spin–orbit coupling, in the projected form, by second variation, summed by tetrahedra, without the spins' canting", "program": "dft", "known_error": "On 20 ferromagnetic metals in our tests, given their measured structures and orders, it had the measured easy direction for 16 and the anisotropy constant within a factor of two for 10, but another order can reverse its sign. r²SCAN has no unique form for spins that can tilt. On 60 random magnets with small cells, in the DFT code but with smearing, older PAW data and coarser k-meshes, the spin–orbit part in its multicollinear form, which we trust less, differed from the projected form's by a median of 21%, and had the other sign for 6."}, "notes": ["The anisotropy field is 2K/M, the magnetic hardness is √(K/μ₀M²), and the bound on the energy product is for a coercivity as large as that field.", "The anisotropy is for 0 K, and includes the dipolar energy. We haven't tested the orbital moments against measurements.", "An element's sites are numbered as they come in the structure.", "The remaining notes are on the crystal's structure and ground state.", "r²SCAN puts the magnetic metals Cr, Fe and Co too low in energy beside many of their compounds, so one that has been made can seem unstable, most of all where that element is among its competing phases.", "r²SCAN can give a metal moments that are too large, or that the real one lacks, and can choose the wrong order."], "structure": {"cell": {"a": 4.191, "b": 5.934, "c": 12.574}, "sites": [["Ti", "2a", 0, 0, 0], ["Ti", "4i", 0, 0, 0.3384], ["Ti", "4j", 0.5, 0, 0.1681], ["Co", "4h", 0, 0.2567, 0.5], ["Co", "8l", 0, 0.2472, 0.1686], ["Al", "2d", 0.5, 0, 0.5]], "relaxed_in": "r²SCAN", "starting_structure": "a calculated one from the Alexandria database"}, "values": {"anisotropy_constant_MJ_per_m3": 0.025, "anisotropy_energy_meV_per_magnetic_atom": 0.004, "easy_axis": "b", "hard_axis": "a", "direction_is_clear_of_the_k_point_error": true, "anisotropy_field_T": 0.17, "magnetic_hardness_parameter": 0.49, "bound_on_the_energy_product_kJ_per_m3": 26, "spin_magnetisation_T": 0.36, "orbital_moments_μB": {"spins along b": {"Ti1": -0.011, "Ti2": -0.012, "Ti3": -0.013, "Co1": 0.036, "Co2": 0.038}, "spins along c": {"Ti1": -0.011, "Ti2": -0.012, "Ti3": -0.013, "Co1": 0.033, "Co2": 0.04}}}, "ground_state": {"method": "r²SCAN", "program": "dft", "energy_above_hull_meV_per_atom": 9, "magnetic_order": "ferromagnetic"}, "notes_on_the_results": {"notes": ["Spin–orbit coupling is added to the collinear state by second variation. In r²SCAN the spin moments within atomic spheres are Ti1 −0.26, Ti2 −0.27, Ti3 −0.35, Co1 1.25, Co2 1.33 μB. The magnetic atoms are taken to be those of Co1 and Co2.", "The easiest direction is b. Spins along c cost 0.0040 meV per magnetic atom more, and along a, the hardest, 0.0048. The barrier between the first two is K = 0.0245 MJ/m³, to within about 0.0016 from the k-points and how they are summed.", "In meV per magnetic atom, the energy along c less that along b is made of +0.0034 from spin–orbit coupling in second variation with smearing, +0.0005 from removing the smearing and +0.0001 from the dipolar fields between the atoms (without a sample's shape). Half the change in each element's spin–orbit energy is Ti +0.0003, Co +0.0029, Al +0.0001. That splits what two elements cause together equally between them, and would add up to the first part if second order were exact.", "Orbital moments are means over a site's atoms, projected on orthogonalised (Löwdin) atomic orbitals, in second variation, and positive where parallel to the atom's spin.", "The dipolar part is summed over the spin density of the run without spin–orbit coupling. It leaves out each atom's field on itself, taking an atom to be all the points that lie nearest to it. With touching spheres as the atoms, it would be +0.0002 meV per magnetic atom, in place of +0.0001.", "In its projected form, r²SCAN sees the spin density only along the direction that is being tested, so a tilt of the spins away from that direction has no exchange field. Symmetry lets the spins cant when they lie along some of these directions. The projected form leaves out the energy of that canting, which can exceed the whole anisotropy, and reverse its sign.", "The finest k-mesh has 1,944 points. The directions' energies are summed on it by tetrahedra, which have no smearing but converge more slowly with the k-mesh. The density, the spin and orbital moments and the elements' shares have a Gaussian smearing of 0.1 eV. The PAW data and the cutoff, of 561 eV, are the defaults of the DFT code."]}, "run_times": {"this_property": ["r²SCAN single point (12 atoms, 243 k-points, spin-polarised): 35 s on 4 vCPUs (Intel Xeon).", "NumPy and SciPy, dipolar sum over the spin density: 8 s on 4 vCPUs (Intel Xeon).", "r²SCAN single point with force-theorem magnetic anisotropy, continued from the converged state (12 atoms, 243 k-points, 1,944-point k-mesh for the non-self-consistent bands, spin-polarised): 6.4 min on 4 vCPUs (Intel Xeon).", "Together these used 28 vCPU-minutes."]}}